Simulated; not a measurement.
{"formula": "AgCuIn2Te4", "space_group": "I-4", "property": "surface energy and band edges", "of": {"face": "(1 0 1)", "terminations": ["Ag, with Te at 0.75 Å beneath it as cut", "Te, with In at 0.85 Å, Te at 1.67 Å and In at 2.26 Å beneath it as cut"]}, "method": {"name": "r²SCAN+rVV10 on a slab, with HSE06 for the band edges that are marked so", "program": "dft", "known_error": "In our tests on ten faces, ionisation energies were on average 0.4 eV off in HSE06 and 0.8 in r²SCAN, and up to 1.1 and 1.7 too low (MgO), and seven faces' affinities 0.3 and 0.4 eV off on average, and up to 0.9 and 1.2; the surface energy is untested."}, "notes": ["The cut breaks 4.5 Ag–Te (2.76 Å), 2.2 Cu–Te (2.57 Å) and 2.2 In–Te (2.82 Å) bonds per nm², for the two new faces together.", "The slab's two sides differ, so its energy and stress are their means, and any pair of numbers is in the order of the terminations.", "The slab is bare and stoichiometric. A learned potential (PET-OMat) chose its cut and starting positions, from which r²SCAN+rVV10 relaxed it, with its middle held. A reconstruction may have been missed.", "The remaining notes are on the crystal's structure and ground state.", "The ground state's two gaps alone don't show whether spin–orbit coupling has inverted the bands.", "r²SCAN+rVV10 puts Cu's and Ag's filled d levels too high, so such a compound's gap is typically 0.6 to 1.1 eV too narrow, and can close.", "With spin–orbit coupling a gap in r²SCAN+rVV10 is usually too narrow, unless the bands are inverted, so it needn't be nearer the real one than the gap without."], "caution": "Some of these results are doubtful; see the notes after them.", "values": {"mean_surface_energy_J_per_m2": 0.46, "ionisation_energy_eV": [4.97, 5.02], "electron_affinity_eV": [4.5, 4.56], "ionisation_energy_hse06_eV": [5.28, 5.34], "electron_affinity_hse06_eV": [4.31, 4.37], "mean_tensile_surface_stress_averaged_over_directions_N_per_m": 0.2, "outer_atoms_move_out_from_slab_middle_A": [{"Ag": -1.08}, {"Te": -0.16}]}, "structure": {"cell": {"a": 6.316, "c": 12.662}, "sites": [["Ag", "2a", 0, 0, 0], ["Cu", "2c", 0, 0.5, 0.25], ["In", "2b", 0, 0, 0.5], ["In", "2d", 0, 0.5, 0.75], ["Te", "8g", 0.2304, 0.2637, 0.1308]], "relaxed_in": "r²SCAN+rVV10", "starting_structure": "a calculated one from the Materials Project", "slab": {"atoms": 32, "thickness_A": 22.6, "surface_cell": {"a": 6.32, "b": 7.75, "gamma": 114.1}}}, "ground_state": {"method": "r²SCAN+rVV10", "program": "dft", "energy_above_hull_meV_per_atom": 3, "magnetic_order": "none"}, "notes_on_the_results": {"notes": ["Relaxing moves Ag atoms by up to 1.3 Å, so the values are of a face that has rearranged, and may no longer end as it was cut.", "The values leave out spin–orbit coupling, which takes the crystal's gap from 0.47 to 0.27 eV, and can move both band edges. If it inverts the bands, the real face may have states that cross the gap.", "Another cut of this face gives 0.46 J/m², as the mean of its two sides."]}, "run_times": {"this_property": ["The learned potential PET-OMat, first guess at the structure, which DFT may not use (8 atoms): 11 s on 4 vCPUs (AMD EPYC).", "The learned potential PET-OMat, screening and relaxations of candidate slabs, 3 runs (at most 128 atoms): from 44 s (1 face) to 6.1 min (14 faces) on 16 vCPUs (AMD EPYC), summing to 7.9 min.", "r²SCAN+rVV10 single point, 22 runs: from 20 s (32 atoms, 6 k-points, cell with vacuum) to 3.4 min (48 atoms, 45 k-points, cell with vacuum) on 16 vCPUs (AMD EPYC), summing to 22 min.", "r²SCAN+rVV10 single point, 3 runs (8 atoms): from 23 s (128 k-points) to 40 s (150 k-points) on 4 vCPUs (AMD EPYC), summing to 95 s.", "r²SCAN+rVV10 relaxation in a fixed cell, 8 runs (cell with vacuum): from 25 s (24 atoms, 9 k-points, 5 steps) to 3.0 min (48 atoms, 8 k-points, 12 steps) on 16 vCPUs (AMD EPYC), summing to 9.5 min.", "r²SCAN+rVV10 single point with band energies, 4 runs (cell with vacuum): from 72 s (32 atoms, 20 k-points, bands at 20 k-points) to 3.0 min (48 atoms, 15 k-points, bands at 17 k-points) on 16 vCPUs (AMD EPYC), summing to 7.4 min.", "r²SCAN+rVV10 single point with band energies (8 atoms, 75 k-points, bands at 1 k-point): 12 s on 4 vCPUs (AMD EPYC).", "HSE06 single point with band energies (8 atoms, 75 k-points, bands at 1 k-point): 34 s on 16 vCPUs (AMD EPYC).", "HSE06 single point, 5 runs: from 62 s (8 atoms, 75 k-points) to 30 min (32 atoms, 6 k-points, cell with vacuum) on 16 vCPUs (AMD EPYC), summing to 77 min.", "Together these used 33 vCPU-hours.", "These runs were for 5 cuts of its faces together."]}}